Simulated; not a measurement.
{"formula": "CrFeIr", "space_group": "P-6m2", "property": "Mössbauer parameters", "of": {"nucleus": "193Ir"}, "method": {"name": "r²SCAN", "program": "dft", "known_error": "These runs use the DFT code's usual PAW data, as the ground state did."}, "notes": ["The hyperfine field rests on the calculated magnetic order, leaves out its orbital and dipolar parts, which can be as large, and isn't given as a value. It has hardly been tested at this nucleus, and may be several times off.", "Spin–orbit coupling is left out, which can move the gradients at and beside Ir. In our tests it moved some heavy elements' by next to nothing, and Bi's in Bi₂Se₃ by over half.", "The gradients are those of the magnetic state, whose order, uneven filling of the orbitals or slight distortion can give a site a gradient or an asymmetry that the structure's symmetry forbids.", "The remaining notes are on the crystal's structure and ground state.", "r²SCAN puts the magnetic metals Cr, Fe and Co too low in energy beside many of their compounds, so one that has been made can seem unstable, most of all where that element is among its competing phases.", "r²SCAN can give a metal moments that are too large, or that the real one lacks, and can choose the wrong order.", "r²SCAN's large moments on Cr made several metals' volumes over 5% too large in our tests."], "values": {"sites": {"Ir": {"isomer_shift_mm_per_s": 0.91, "quadrupole_splitting_mm_per_s": -2.94, "Vzz_1e21_V_per_m2": -19.1, "asymmetry": 0, "Vzz_axis": "along c (towards a neighbouring Ir)", "contact_hyperfine_field_T": null}}}, "structure": {"cell": {"a": 4.137, "c": 2.636}, "sites": [["Cr", "1a", 0, 0, 0], ["Fe", "1c", "1/3", "2/3", 0], ["Ir", "1f", "2/3", "1/3", 0.5]], "relaxed_in": "r²SCAN", "starting_structure": "a calculated one from the Alexandria database"}, "ground_state": {"method": "r²SCAN", "program": "dft", "energy_above_hull_meV_per_atom": 88, "magnetic_order": "antiferromagnetic"}, "notes_on_the_results": {"notes": ["The parameters are for atoms at rest. Velocities are for the γ ray of 73 keV. The splitting has the sign of eQVzz, for the ground level's tabulated quadrupole moment Q of +751 mb (Stone, IAEA, INDC(NDS)-0833, 2021).", "At Ir the calculation gives a contact hyperfine field of zero.", "By Löwdin's projections in the DFT code, Ir's d orbitals hold 8.03 electrons, and dxy + dx²−y² − (dxz + dyz)/2 − dz² is +0.08, with z along the axis of Vzz. These counts move charge from anions to cations, so they compare only between sites with like neighbours, and to about 0.03 electron. A positive imbalance makes Vzz more positive, but uneven p orbitals, which aren't counted, often outweigh it.", "The isomer shift is against Ir metal, from the density at the nucleus by a straight line that is fitted to the measured shifts of 7 sites. So few sites make the known error itself unsure, and five of them are complex ions, which we calculated in salts of our own choice."]}, "run_times": {"this_property": ["r²SCAN single point with electric field gradients (6 atoms, 6,400 k-points, spin-polarised): 3.9 min on 4 vCPUs (Intel Xeon).", "r²SCAN single point with electric field gradients on a coarser k-mesh as a check (6 atoms, 2,700 k-points, spin-polarised): 1.7 min on 4 vCPUs (Intel Xeon).", "r²SCAN single point (6 atoms, 1,440 k-points, spin-polarised): 51 s on 4 vCPUs (AMD EPYC).", "Together these used 26 vCPU-minutes."]}}